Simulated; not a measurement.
{"formula": "Zr2PdCu2", "space_group": "P4/mbm", "property": "plasma frequency and Fermi velocity", "method": {"name": "r²SCAN", "program": "The DFT code and BoltzTraP2 26.3.1", "known_error": "In our tests on 28 metals, its plasma frequencies missed the measured ones by 13% in the median and were mostly too high, most of all in the magnets Fe and FeSn, at 1.7 and 2.6 times the measured."}, "notes": ["BoltzTraP2 interpolated the bands from 804 irreducible k-points. The sums over the Fermi surface are at 300 K, without spin–orbit coupling. The plasma frequency is Drude's, unscreened. All electrons are taken to have one mean free path λ, which isn't calculated. Correlations that make electrons heavier are left out."], "values": {"plasma_frequency_eV": 3.64, "rms_fermi_velocity_1e5_m_per_s": 3.2, "resistivity_times_mean_free_path_1e-16_ohm_m2": 12.5, "lowest_plasma_frequency_eV": 2.96, "highest_plasma_frequency_eV": 4.7, "resistivity_times_mean_free_path_along_best_axis_1e-16_ohm_m2": 7.69, "resistivity_times_mean_free_path_along_worst_axis_1e-16_ohm_m2": 18.3}, "structure": {"cell": {"a": 6.912, "c": 3.497}, "sites": [["Zr", "4g", 0.1749, 0.6749, 0], ["Pd", "2b", 0, 0, 0.5], ["Cu", "4h", 0.3756, 0.8756, 0.5]], "relaxed_in": "r²SCAN", "starting_structure": "a calculated one from the Alexandria database"}, "ground_state": {"method": "r²SCAN", "program": "dft", "energy_above_hull_meV_per_atom": 64, "magnetic_order": "none"}, "notes_on_the_results": {"notes": ["The plasma frequency is 2.96 eV in the ab plane and 4.70 along c, with a root mean square of 3.64. On their own k-mesh, these sums have 0.83 states per eV and atom at the Fermi level.", "The resistivity times λ is 18.3 × 10⁻¹⁶ Ω m² in the ab plane and 7.69 along c, with a harmonic mean of 12.5."]}, "run_times": {"this_property": ["r²SCAN single point with band energies (10 atoms, 252 k-points, bands at 60 k-points): 32 s on 4 vCPUs (Intel Xeon).", "r²SCAN single point with band energies, 6 runs (10 atoms, 252 k-points): from 7 s (bands at 315 k-points) to 33 s (bands at 804 k-points) on 16 vCPUs, summing to 93 s.", "BoltzTraP2, band interpolation and Boltzmann transport, 4 runs (10 atoms): from 4 s (8 bands, 60 irreducible k-points) to 8 s (9 bands, 804 irreducible k-points) on 4 vCPUs (Intel Xeon), summing to 25 s.", "Together these used 29 vCPU-minutes."]}}